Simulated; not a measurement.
{"formula": "Mg7NiSi4O16", "space_group": "P-1", "property": "lattice thermal conductivity", "of": {"temperature_K": 300}, "method": {"name": "the phonons' Boltzmann equation with three-phonon, four-phonon and isotope scattering but none by spins, and wave-like tunnelling between branches, on forces from r²SCAN+U", "program": "The DFT code, phono3py 4.13 and FourPhonon 1.3, with our own scripts for the force constants", "known_error": "In our test of r²SCAN near 300 K on 44 crystals that are bonded in three dimensions, it lay typically 13% above single crystals' measured values and 50% above polycrystals', and one in ten was off by a factor of 2. None of those was a metal or a magnet, or held hydrogen."}, "notes": ["The crystal is taken as perfectly ordered, and any mixing of its elements on one kind of site, as in a solid solution, would usually lower the conductivity, and greatly if their masses differ widely.", "The conductivity is a mean over directions, for the perfect lattice as it is at 0 K, whether or not that survives to this temperature.", "The force constants were fitted to the forces in 142 randomly displaced supercells, with Born charges found by perturbation theory with PBEsol+U, on the crystal as relaxed in that, with a U of 6.2 eV on Ni.", "The forces are those of the ferromagnetic state that was calculated, at 0 K. Heat that the spins carry is left out, and so is their scattering of phonons. That scattering would lower the lattice's part, above all where the spins are disordered. In our test at 300 K, MnF₂, MnO and MnTe, and NiO and Fe₂O₃ with a U, came out at 0.7 to 1.4 times their measured conductivities, but Cr₂O₃ at 3.4 times.", "The strongest bonds set the cubic forces' share, which says little of a loosely held atom.", "The carriers' medians are weighted by the heat that each mode carries, and that of the free path needn't be the product of the other two. These medians follow whichever modes still carry the heat, so more scattering can raise them.", "The carriers' speed along a direction is only its part that way, and the figures that name no direction are of the mean.", "Branches are counted from the lowest at each wavevector.", "The phonons' mesh has 189 wavevectors, and a listed mode's share of the heat is that of all its equivalent wavevectors together. The modes nearest Γ also stand for the longer waves that the mesh misses, so their shares, and those of the lowest frequencies, depend on the mesh.", "Tunnelling between branches is in the conductivity, and is left out of the shares of the heat and of the medians.", "An element's sites are numbered in the order in which the structure lists them.", "The heat capacity and the diffusivity too are the vibrations' alone.", "Wavevectors q are in the reciprocal axes of the conventional cell.", "The remaining notes are on the crystal's structure and ground state.", "In our tests on oxides of divalent Mn or Ni, the gap in r²SCAN with a U was mostly too narrow, by up to 1.8 eV.", "r²SCAN+U can choose the wrong magnetic order, or give one to a crystal that really has none."], "caution": "The crystal's structure or ground state is in some doubt; see the notes after the results.", "structure": {"cell": {"a": 4.75, "b": 5.962, "c": 10.192, "alpha": 89.88, "beta": 89.9, "gamma": 90.03}, "sites": [["Mg", "1a", 0, 0, 0], ["Mg", "1c", 0, 0.5, 0], ["Mg", "1f", 0.5, 0, 0.5], ["Mg", "2i", 0.0095, 0.7509, 0.7236], ["Mg", "2i", 0.4904, 0.7487, 0.2235], ["Ni", "1h", 0.5, 0.5, 0.5], ["Si", "2i", 0.0746, 0.2513, 0.5936], ["Si", "2i", 0.4256, 0.2497, 0.0937], ["O", "2i", 0.2202, 0.2504, 0.4458], ["O", "2i", 0.2236, 0.0334, 0.6626], ["O", "2i", 0.2236, 0.4686, 0.6634], ["O", "2i", 0.2344, 0.7502, 0.9084], ["O", "2i", 0.266, 0.7512, 0.4073], ["O", "2i", 0.2754, 0.4671, 0.1627], ["O", "2i", 0.2758, 0.0318, 0.1629], ["O", "2i", 0.2784, 0.2502, 0.9464]], "relaxed_in": "r²SCAN+U (U = 2.4 eV on Ni)", "starting_structure": "a guess, made by putting other elements into another crystal's structure, and relaxing or resizing it with learned potentials"}, "values": {"conductivity_W_per_m_K": 9.7, "conductivity_by_axis_W_per_m_K": {"a": 13, "b": 11, "c": 5.8}, "isotopically_pure_conductivity_W_per_m_K": 9.8, "conductivity_in_100_nm_grains_W_per_m_K": 6.6, "conductivity_by_axis_within_one_100_nm_grain_W_per_m_K": {"a": 8.4, "b": 7.5, "c": 3.8}, "frequency_below_which_heat_is_carried_in_100_nm_grains_cm-1": {"50%": 125, "90%": 259}, "percent_of_heat_by_the_lowest_three_branches_in_100_nm_grains": 57, "lattice_thermal_diffusivity_mm2_per_s": 3.6, "isochoric_heat_capacity_MJ_per_m3_K": 2.71, "heat_carriers": {"median_free_path_nm": 32, "median_speed_km_per_s": 4.5, "median_lifetime_ps": 6.8, "percent_of_heat_capacity_that_carries_half_the_heat": 0.94}, "heat_carriers_along_the_best_direction": {"median_speed_km_per_s": 3.5, "median_lifetime_ps": 6.7, "percent_of_heat_capacity_that_carries_half_the_heat": 0.62}, "heat_carriers_along_the_worst_direction": {"median_speed_km_per_s": 3.1, "median_lifetime_ps": 10, "percent_of_heat_capacity_that_carries_half_the_heat": 0.24}, "frequency_below_which_heat_is_carried_cm-1": {"50%": 97, "90%": 220}, "percent_of_heat_by_frequency_cm-1": {"0 to 50": 7, "50 to 100": 44, "100 to 150": 24, "150 to 200": 12, "200 to 250": 6, "250 to 300": 2, "300 to 350": 1, "over 350": 4}, "percent_of_heat_by_branch": {"1": 19, "2": 29, "3": 20, "4": 7, "5": 5, "6": 2, "7 to 84": 17}, "modes_that_carry_the_most_heat": [{"branch": 3, "at": "q = (1/9, 0, 0)", "equivalent_wavevectors": 2, "frequency_cm-1": 76, "speed_km_per_s": 9.5, "lifetime_ps": 30, "percent_of_heat": 6.7}, {"branch": 3, "at": "q = (0, 1/7, 0)", "equivalent_wavevectors": 2, "frequency_cm-1": 66, "speed_km_per_s": 8.0, "lifetime_ps": 22, "percent_of_heat": 3.7}, {"branch": 2, "at": "q = (1/9, −1/7, 0)", "equivalent_wavevectors": 2, "frequency_cm-1": 60, "speed_km_per_s": 5.3, "lifetime_ps": 37, "percent_of_heat": 2.4}, {"branch": 2, "at": "q = (1/9, 1/7, 0)", "equivalent_wavevectors": 2, "frequency_cm-1": 60, "speed_km_per_s": 5.2, "lifetime_ps": 36, "percent_of_heat": 2.4}, {"branch": 3, "at": "q = (0, 0, 1/3)", "equivalent_wavevectors": 2, "frequency_cm-1": 83, "speed_km_per_s": 7.1, "lifetime_ps": 11, "percent_of_heat": 2.3}, {"branch": 2, "at": "q = (1/9, 0, 1/3)", "equivalent_wavevectors": 2, "frequency_cm-1": 68, "speed_km_per_s": 4.8, "lifetime_ps": 33, "percent_of_heat": 2.3}, {"branch": 2, "at": "q = (1/9, 0, −1/3)", "equivalent_wavevectors": 2, "frequency_cm-1": 69, "speed_km_per_s": 4.9, "lifetime_ps": 31, "percent_of_heat": 2.2}, {"branch": 2, "at": "q = (0, 1/7, 0)", "equivalent_wavevectors": 2, "frequency_cm-1": 39, "speed_km_per_s": 4.9, "lifetime_ps": 25, "percent_of_heat": 1.6}], "heat_capacity_weighted_anharmonic_linewidth_percent_of_frequency": 1.2, "cubic_forces_at_classical_thermal_displacements_percent_of_harmonic": 13, "four_phonon_percent_of_heat_carrying_phonons_scattering": 3, "tunnelling_percent_of_conductivity": 6}, "ground_state": {"method": "r²SCAN+U", "program": "dft", "energy_above_hull_meV_per_atom": 0, "magnetic_order": "ferromagnetic", "kind_of_order_is_decided_in_this_method": false}, "notes_on_the_results": {"notes": ["The conductivity would be 3% higher without four-phonon scattering, and unchanged in the relaxation-time approximation.", "Our own correction for the longest sound waves, which phono3py's mesh samples poorly, gives 15% of the conductivity.", "The grains' walls are taken to scatter every phonon. The conductivity in grains includes 0.56 W/(m K) of tunnelling, which was calculated again with the walls' scattering added to the modes' widths. The values by axis within one grain include tunnelling.", "Tunnelling isn't calculated again for the mean values without four-phonon scattering and with one isotope of each element, but is held at 0.56 W/(m K).", "By the fitted force constants, the lowest optical mode at Γ is 100 cm⁻¹, moving the atoms mostly along b, with 38% of its kinetic energy on O, 28% on Mg, 19% on Si (11% on Si2) and 14% on Ni; and the lowest mode of the waves that double the cell, at q = (0, 0, 1/2), is 66 cm⁻¹, moving the atoms mostly along b, with 39% of its kinetic energy on O (11% on O1), 22% on Ni, 21% on Mg (11% on Mg4) and 18% on Si (18% on Si1). A mode can be low because its atoms are heavy, so these shares needn't show which atom is held most loosely.", "A separate calculation of its harmonic spectrum, by frozen waves, found no imaginary mode at its own wavevectors.", "The remaining notes are on the crystal's structure and ground state.", "The magnetic order is undecided, since the lowest states are too close to rank with confidence.", "The gap depends on the order: in r²SCAN+U and on the same k-points, another state, with opposed spins and no net moment, has a gap that is 0.09 eV wider."]}, "run_times": {"this_property": ["Drawing of randomly displaced supercells: 4 s on 4 vCPUs (Intel Xeon).", "r²SCAN+U single point, 146 runs (spin-polarised): from 8 s (84 atoms, 4 k-points) to 86 s (140 atoms, 3 k-points) on 16 vCPUs, summing to 92 min.", "PBEsol+U single point, 2 runs (28 atoms, spin-polarised): 7 s (32 k-points) and 26 s (128 k-points) on 16 vCPUs (Intel Xeon).", "PBEsol+U relaxation (28 atoms, 32 k-points, spin-polarised, 5 steps): 21 s on 16 vCPUs (Intel Xeon).", "PBEsol+U single point with band energies, 2 runs (28 atoms, 128 k-points, spin-polarised): 37 s (bands at 37 k-points) and 62 s (bands at 139 k-points) on 16 vCPUs (Intel Xeon).", "PBEsol+U DFPT permittivity and Born charges with their ground state (28 atoms, 32 k-points, further k-points of its own for the field's response, spin-polarised): 2.2 min on 16 vCPUs (Intel Xeon).", "phono3py and FourPhonon, phonon Boltzmann transport with three-phonon scattering and randomly sampled four-phonon processes, after a fit of force constants to given forces (28 atoms, 189 three-phonon q-points): 22 min on 32 vCPUs (AMD EPYC).", "Together these used 37 vCPU-hours."]}}